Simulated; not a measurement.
{"material": "amorphous Hf₇₄Ti₂₆ oxide", "family": "amorphous high-κ oxides", "design": {"base": "Hf", "second": "Ti", "second_percent": 26, "third": null, "third_percent": 0, "fourth": null, "fourth_percent": 0, "nitrogen": 0}, "nominal_atomic_percent": {"Hf": 24.67, "O": 66.67, "Ti": 8.67}, "method": "One cell of this glass, which learned potentials quenched from the melt and DFT then relaxed. One cell's values scatter about the glass's. Springs kept the hot anions from pairing. So fast a quench leaves more disorder than a real glass has, and the composition may really crystallise or unmix. VASP then calculated the cells in r²SCAN+rVV10 at one k-point, without spin. A cell counts as relaxed if no force is over 0.15 eV/Å. A learned potential proposes how the ions follow a strain or a field, and directions in which it slides are pinned. That can leave one cell's modulus a fifth too high. The moduli are Voigt's averages, an upper bound. Neighbours are counted within 1.32 times the cation's usual distance to its three nearest anions, and their means are over the cations. The mean bond length averages each kind of bond's median. The formation energy is from the elements' crystals and molecules, whose runs had their own cutoff and k-meshes, with no correction. The electrons' responses are plain r²SCAN's. The spectrum is of independent electrons on a finer mesh, with the empty bands raised by HSE06's shift. Tauc's line is fitted where α is 30,000 to 200,000 per cm, and no gap is given where it ends well below the cells' lowest transitions. The index is at 633 nm, from ε∞ in a finite field, with that spectrum's dispersion.", "check_against_measurements": {"summary": "Against measurements on dense films and bulk glasses of oxides and oxynitrides, this method's mean error, and its root-mean-square error in a change, were: density 1% low and 5% (45 cases); Young's modulus 18% low and 21% (29 cases); index 1% high and 3% (34 cases); dielectric constant κ 3% low and 37% (76 cases); Tauc gap 13% low and 23% (31 cases, and 1 with no value). Over amorphous materials of all sorts, they were 1% high and 2% for 50 bond lengths, and 1% high and 13% for 53 coordination numbers. No formation energy or thermal conductivity was compared.", "properties": {"density": {"bar": "met", "least_change_taken_as_resolved": "12%"}, "Young's modulus": {"bar": "missed, with an error in a change of 21% (23% among films), against a bar of 11% and 64% for predicting no change", "least_change_taken_as_resolved": "26%"}, "refractive index": {"bar": "missed, with an error in a change of 4.1% among films, against a bar of 3.5% and 19% for predicting no change", "least_change_taken_as_resolved": "7%"}, "dielectric constant κ": {"bar": "missed, with an error in a change of 37% (45% among films), against a bar of 15% and 90% for predicting no change", "least_change_taken_as_resolved": "57%"}, "Tauc gap": {"bar": "missed, with an error in a change of 23%, against a bar of 9% and 39% for predicting no change", "least_change_taken_as_resolved": "26%"}, "mean bond length": {"bar": "missed, with an error in a change of 2.7% among films, against a bar of 2% and 22% for predicting no change", "least_change_taken_as_resolved": "4%"}, "mean coordination number": {"bar": "missed, with an error in a change of 13% (15% among films), against a bar of 10% and 69% for predicting no change", "least_change_taken_as_resolved": "17%"}}}, "atoms_in_the_cell": {"Hf": 25, "O": 68, "Ti": 9}, "density_g_per_cm3": 8.372, "youngs_modulus_gpa": 148.329, "mean_coordination": 6.382, "mean_bond_length_angstrom": 2.079, "formation_energy_ev_per_atom": -3.631, "static_dielectric_constant": 24.989, "refractive_index": 2.202, "tauc_gap_ev": 4.31, "bulk_modulus_gpa": 133.211, "shear_modulus_gpa": 56.424, "electronic_dielectric_constant": 4.669, "hse06_gap_between_levels_at_gamma_ev": 4.432, "failures": [], "structure_from_the_learned_potential": {"cubic_cell_side_angstrom": 10.64, "positions_angstrom": {"Hf": [[4.766, 4.416, 1.805], [7.811, 0.485, 6.306], [0.43, 5.2, 9.453], [0.678, 10.096, 6.29], [7.663, 10.121, 9.559], [6.312, 8.928, 3.494], [0.305, 2.455, 1.146], [9.54, 7.895, 8.135], [9.068, 6.734, 3.91], [5.71, 7.117, 0.283], [2.543, 7.762, 0.402], [1.187, 6.775, 5.886], [8.161, 4.247, 1.528], [2.996, 3.172, 9.604], [1.137, 9.613, 3.0], [4.069, 6.069, 8.184], [6.27, 5.353, 5.027], [6.137, 2.223, 10.102], [5.813, 1.868, 3.791], [9.916, 1.716, 4.122], [3.796, 10.322, 9.001], [7.643, 4.971, 8.634], [9.83, 7.7, 0.946], [2.6, 1.872, 3.809], [4.948, 2.619, 6.905]], "O": [[7.677, 0.895, 0.434], [7.492, 4.719, 6.607], [2.915, 7.33, 6.968], [10.439, 7.994, 3.002], [6.459, 5.508, 1.254], [8.965, 6.137, 1.983], [2.348, 6.387, 4.215], [8.452, 1.153, 8.209], [10.285, 8.23, 6.172], [1.771, 4.928, 6.47], [6.913, 8.472, 10.304], [0.772, 6.672, 0.32], [2.058, 3.209, 0.669], [5.444, 6.489, 6.495], [7.638, 3.661, 10.306], [8.117, 4.795, 4.11], [4.096, 7.381, 9.744], [0.403, 6.577, 7.952], [9.106, 6.267, 9.658], [4.758, 3.748, 10.506], [1.108, 0.53, 4.496], [9.547, 0.057, 5.416], [6.908, 9.472, 5.407], [10.123, 5.763, 5.258], [7.793, 1.006, 3.775], [4.538, 8.355, 4.547], [9.162, 2.695, 2.352], [5.377, 7.912, 2.137], [9.494, 3.944, 7.944], [0.133, 3.217, 5.374], [2.499, 5.329, 9.449], [0.039, 9.736, 8.175], [2.696, 8.427, 2.382], [7.855, 9.408, 7.643], [0.799, 9.184, 0.902], [6.459, 3.124, 2.202], [4.585, 1.396, 0.641], [5.952, 1.169, 5.862], [7.234, 7.228, 4.554], [5.946, 5.883, 9.134], [2.188, 0.729, 9.765], [9.423, 8.981, 10.051], [5.038, 8.946, 7.391], [4.209, 0.589, 3.802], [6.39, 3.055, 8.244], [4.028, 3.013, 3.021], [8.494, 2.433, 5.615], [2.949, 2.403, 5.794], [3.634, 6.167, 1.415], [3.93, 4.135, 7.763], [1.838, 8.821, 5.048], [10.109, 4.082, 0.353], [10.391, 1.263, 10.134], [1.152, 3.324, 8.627], [2.311, 0.496, 2.15], [2.133, 8.899, 9.362], [3.981, 9.513, 0.336], [10.067, 0.301, 2.442], [5.561, 3.486, 5.11], [5.876, 0.288, 9.21], [0.454, 1.444, 7.202], [8.099, 9.038, 2.34], [0.913, 2.651, 3.061], [4.947, 5.608, 3.554], [2.77, 10.206, 7.052], [4.015, 1.704, 8.488], [6.055, 0.02, 2.409], [7.876, 6.979, 7.465]], "Ti": [[6.6, 8.112, 6.666], [0.824, 10.14, 9.839], [3.581, 8.817, 6.137], [1.496, 3.226, 6.623], [9.057, 4.14, 5.83], [4.146, 0.09, 1.691], [8.162, 0.24, 2.125], [3.686, 7.021, 3.279], [10.032, 2.108, 8.476]]}}, "structure_relaxed_by_dft": {"cubic_cell_side_angstrom": 10.586, "positions_angstrom": {"Hf": [[4.739, 4.345, 1.733], [7.739, 0.501, 6.307], [0.418, 5.241, 9.512], [0.697, 10.061, 6.246], [7.701, 10.005, 9.565], [6.361, 8.987, 3.415], [0.312, 2.406, 1.213], [9.496, 7.834, 8.039], [9.042, 6.668, 3.912], [5.701, 7.071, 0.259], [2.488, 7.596, 0.269], [1.227, 6.751, 5.824], [8.104, 4.213, 1.519], [3.007, 2.709, 9.659], [1.123, 9.546, 2.944], [3.968, 6.025, 8.156], [6.249, 5.337, 4.953], [6.097, 2.138, 9.935], [5.729, 1.851, 3.807], [9.874, 1.732, 4.17], [3.856, 10.023, 8.917], [7.569, 4.927, 8.59], [9.617, 7.744, 0.978], [2.55, 1.897, 3.838], [4.855, 2.643, 6.874]], "O": [[7.651, 0.937, 0.386], [7.482, 4.742, 6.55], [2.915, 7.361, 6.905], [10.328, 7.989, 3.01], [6.424, 5.434, 1.186], [8.848, 6.127, 1.976], [2.391, 6.354, 4.162], [8.38, 1.15, 8.236], [10.241, 8.183, 6.094], [1.936, 4.969, 6.457], [7.177, 8.256, 10.421], [0.633, 6.656, 0.448], [2.059, 3.205, 0.716], [5.379, 6.436, 6.437], [7.57, 3.6, 10.244], [8.097, 4.753, 4.065], [4.226, 7.609, 9.511], [0.362, 6.482, 7.864], [9.044, 6.2, 9.578], [4.722, 3.635, 10.408], [1.092, 0.544, 4.477], [9.497, 0.1, 5.445], [6.913, 9.442, 5.356], [10.133, 5.687, 5.228], [7.699, 0.961, 3.818], [4.563, 8.335, 4.454], [9.031, 2.554, 2.328], [5.439, 7.898, 2.109], [9.441, 3.905, 7.92], [0.197, 3.19, 5.461], [2.412, 5.827, 9.486], [0.002, 9.708, 8.08], [2.618, 8.303, 2.316], [7.783, 9.364, 7.62], [0.747, 9.176, 0.885], [6.412, 3.103, 2.23], [4.417, 1.4, 0.512], [5.882, 1.174, 5.867], [7.216, 7.219, 4.52], [5.836, 5.786, 9.089], [2.245, 0.688, 9.604], [9.487, 8.942, 9.917], [5.011, 8.978, 7.267], [4.116, 0.564, 3.851], [6.37, 3.082, 8.14], [3.998, 2.969, 3.002], [8.449, 2.438, 5.605], [2.939, 2.4, 5.816], [3.744, 6.177, 1.28], [3.725, 3.975, 7.966], [1.83, 8.787, 4.966], [10.034, 4.03, 0.42], [10.392, 1.239, 10.126], [1.224, 3.394, 8.706], [2.246, 0.57, 2.124], [2.052, 8.796, 9.252], [3.836, 9.447, 0.389], [10.068, 0.363, 2.44], [5.496, 3.499, 5.114], [5.852, 0.002, 9.349], [0.492, 1.47, 7.257], [8.109, 9.157, 2.246], [0.859, 2.728, 3.118], [4.937, 5.558, 3.469], [2.74, 10.16, 6.984], [4.26, 1.493, 8.44], [5.947, 0.122, 2.357], [7.791, 6.951, 7.425]], "Ti": [[6.553, 8.065, 6.585], [0.795, 10.054, 9.755], [3.56, 8.822, 6.006], [1.566, 3.292, 6.718], [9.057, 4.129, 5.864], [4.055, 0.123, 1.658], [8.173, 0.45, 2.105], [3.72, 7.019, 3.204], [9.972, 2.105, 8.489]]}}, "run_times": ["melt and quench on the learned potential PET-MAD-S 1.6 (with VASP's single points, to correct its pressure), 5 runs (102 atoms): 5,267 to 8,863 s each on 4 vCPUs (Intel Xeon).", "r²SCAN+rVV10 relaxation in VASP, 6 runs (99 to 102 atoms): 374 to 1,649 s each on 16 vCPUs (AMD EPYC, Intel Xeon).", "r²SCAN response to a field in VASP, 4 runs (99 to 102 atoms): 956 to 2,275 s each on 16 vCPUs (AMD EPYC, Intel Xeon).", "r²SCAN+rVV10 force constants in VASP, 4 runs (99 to 102 atoms): 654 to 2,496 s each on 16 vCPUs (AMD EPYC, Intel Xeon).", "r²SCAN+rVV10 elastic constants in VASP, 6 runs (99 to 102 atoms): 1,100 to 1,290 s each on 16 vCPUs (AMD EPYC, Intel Xeon).", "HSE06 levels in VASP, 4 runs (99 to 102 atoms): 281 to 461 s each on 16 vCPUs (AMD EPYC).", "r²SCAN optical spectrum in VASP, 4 runs (99 to 102 atoms): 644 to 1,222 s each on 16 vCPUs (AMD EPYC).", "melt and quench on the learned potential PET-MAD-S 1.6 (99 atoms): 8,098 s on 4 vCPUs (AMD EPYC)."]}